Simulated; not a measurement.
{"formula": "Nb3Fe8Ga", "space_group": "R3m", "property": "magnetocrystalline anisotropy and orbital moments", "method": {"name": "r²SCAN with spin–orbit coupling, in the projected form, by second variation, summed by tetrahedra, without the spins' canting", "program": "dft", "known_error": "On 20 ferromagnetic metals in our tests, given their measured structures and orders, it had the measured easy direction for 16 and the anisotropy constant within a factor of two for 10, but another order can reverse its sign. r²SCAN has no unique form for spins that can tilt. On 60 random magnets with small cells, in the DFT code but with smearing, older PAW data and coarser k-meshes, the spin–orbit part in its multicollinear form, which we trust less, differed from the projected form's by a median of 21%, and had the other sign for 6."}, "notes": ["The anisotropy is for 0 K, and includes the dipolar energy. We haven't tested the orbital moments against measurements.", "An element's sites are numbered as they come in the structure.", "The remaining notes are on the crystal's structure and ground state.", "r²SCAN puts the magnetic metals Cr, Fe and Co too low in energy beside many of their compounds, so one that has been made can seem unstable, most of all where that element is among its competing phases.", "r²SCAN can give a metal moments that are too large, or that the real one lacks, and can choose the wrong order."], "caution": "Some of these results are doubtful; see the notes after them.", "structure": {"cell": {"a": 4.831, "c": 23.72}, "sites": [["Nb", "3a", 0, 0, 0], ["Nb", "3a", 0, 0, 0.1269], ["Nb", "3a", 0, 0, 0.505], ["Fe", "3a", 0, 0, 0.3146], ["Fe", "3a", 0, 0, 0.8146], ["Fe", "9b", 0.1668, 0.8332, 0.3976], ["Fe", "9b", 0.1672, 0.8328, 0.8982], ["Ga", "3a", 0, 0, 0.6282]], "relaxed_in": "r²SCAN", "starting_structure": "a calculated one from the Alexandria database"}, "values": {"anisotropy_constant_MJ_per_m3": 0.012, "anisotropy_energy_meV_per_magnetic_atom": 0.0015, "easy_axis": "c", "direction_is_clear_of_the_k_point_error": false, "spin_magnetisation_T": 1.16, "orbital_moments_μB": {"spins along c": {"Nb1": -0.022, "Nb2": -0.002, "Nb3": -0.009, "Fe1": 0.049, "Fe2": 0.047, "Fe3": 0.046, "Fe4": 0.047}, "spins along a": {"Nb1": -0.023, "Nb2": -0.006, "Nb3": -0.016, "Fe1": 0.047, "Fe2": 0.045, "Fe3": 0.049, "Fe4": 0.048}}}, "ground_state": {"method": "r²SCAN", "program": "dft", "energy_above_hull_meV_per_atom": 62, "magnetic_order": "ferrimagnetic"}, "notes_on_the_results": {"notes": ["Spin–orbit coupling is added to the collinear state by second variation. In r²SCAN the spin moments within atomic spheres are Nb1 −0.85, Nb2 −0.35, Nb3 −0.51, Fe1 2.31, Fe2 2.50, Fe3 2.41, Fe4 2.40, Ga −0.07 μB. The magnetic atoms are taken to be those of Fe1, Fe2, Fe3 and Fe4.", "The easy axis comes out as c. Spins at right angles to it, along a, cost 0.0015 meV per magnetic atom more, so K = 0.012 MJ/m³, to within about 0.042 from the k-points and how they are summed. K is too near its error, so which direction is easier isn't settled.", "In meV per magnetic atom, the energy along a less that along c is made of +0.0029 from spin–orbit coupling in second variation with smearing, −0.0015 from removing the smearing and +0.0001 from the dipolar fields between the atoms (without a sample's shape). Half the change in each element's spin–orbit energy is Nb −0.0032, Fe +0.0048, Ga +0.0017. That splits what two elements cause together equally between them, and would add up to the first part if second order were exact. The shares leave out what removing the smearing adds, so they are at best a rough guide to which element causes the anisotropy.", "Orbital moments are means over a site's atoms, projected on orthogonalised (Löwdin) atomic orbitals, in second variation, and positive where parallel to the atom's spin.", "The anisotropy field 2|K|/M would be 0.0252 T and the hardness 0.10, but no field, magnetic hardness or energy product is given as a value, since K's sign isn't settled.", "The dipolar part is summed over the spin density of the run without spin–orbit coupling. It leaves out each atom's field on itself, taking an atom to be all the points that lie nearest to it.", "In its projected form, r²SCAN sees the spin density only along the direction that is being tested, so a tilt of the spins away from that direction has no exchange field. Symmetry lets the spins cant when they lie along some of these directions. The projected form leaves out the energy of that canting, which can exceed the whole anisotropy, and reverse its sign.", "The finest k-mesh has 2,048 points. The directions' energies are summed on it by tetrahedra, which have no smearing but converge more slowly with the k-mesh. The density, the spin and orbital moments and the elements' shares have a Gaussian smearing of 0.1 eV. The PAW data and the cutoff, of 561 eV, are the defaults of the DFT code."]}, "run_times": {"this_property": ["r²SCAN single point (12 atoms, 256 k-points, spin-polarised): 3.2 min on 4 vCPUs (Intel Xeon).", "NumPy and SciPy, dipolar sum over the spin density: 17 s on 4 vCPUs (Intel Xeon).", "r²SCAN single point with force-theorem magnetic anisotropy, continued from the converged state (12 atoms, 256 k-points, 2,048-point k-mesh for the non-self-consistent bands, spin-polarised): 26 min on 4 vCPUs (Intel Xeon).", "Together these used 2.0 vCPU-hours."]}}